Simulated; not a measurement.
{"formula": "ScCoIrAl", "space_group": "F-43m", "property": "orbital make-up of the electronic states", "method": {"name": "r²SCAN, with Löwdin's projections of the states", "program": "our DFT code", "known_error": "In our tests on 61 crystals, our DFT code and VASP agreed within 0.05 eV on a centre and 1 point on a share nine times in ten, but another choice of orbitals often changes a share by 10 to 60% of itself, and typically moves a centre by 0.1 eV, or by 0.3 for an early metal's d and 0.7 for a metal's p."}, "notes": ["Our DFT code projects the states on free atoms' orbitals, made orthogonal by Löwdin's method, and our own script averages over energy, so counts and shares are approximate.", "A shell's centre is the mean energy of the middle 80% of its filled states, over all its element's atoms, and its marks are the means around their 10% and 90% points. Its count includes its share of the bonds, so a formally empty shell has one too.", "Energies are from the Fermi level, and states are counted down to −12 eV, or −17 for Sc 3d and Al 3p. A shell may have gaps between its marks, so its centre is a mean and needn't be a level. Weight in a distant band can pull a mark far out, and the centre too.", "Densities of states are of both spins, and are converged to about 5%, except beside narrow peaks and in dips. Those at the Fermi level are averaged over about 0.1 eV, so beside a steep edge they take in its tail.", "The rest of the states lies in shells that aren't named, such as most elements' outer s, or in no orbital, as between the atoms. Most metals' empty p shells aren't projected on, so their neighbours' counts and shares take in part of that weight.", "The d shell of Sc is wide enough to take in part of the neighbours' states, so its weight in the filled states and at the Fermi level can be too high.", "These states are calculated without spin–orbit coupling, which would split Ir 5d.", "The remaining notes are on the crystal's structure and ground state.", "r²SCAN puts the magnetic metals Cr, Fe and Co too low in energy beside many of their compounds, so one that has been made can seem unstable, most of all where that element is among its competing phases.", "r²SCAN can give a metal moments that are too large, or that the real one lacks, and can choose the wrong order."], "caution": "The crystal's structure or ground state is in some doubt; see the notes after the results.", "values": {"filled_shells": {"Sc 3d": {"electrons_per_atom": 2.0, "centre_eV": -2.92, "lower_mark_eV": -5.7, "upper_mark_eV": -0.8}, "Co 3d": {"electrons_per_atom": 7.9, "centre_eV": -2.1, "lower_mark_eV": -3.8, "upper_mark_eV": -1.2}, "Ir 5d": {"electrons_per_atom": 8.1, "centre_eV": -3.37, "lower_mark_eV": -5.0, "upper_mark_eV": -1.8}, "Al 3p": {"electrons_per_atom": 2.4, "centre_eV": -3.74, "lower_mark_eV": -6.1, "upper_mark_eV": -1.0}}, "states_at_the_fermi_level_per_eV_per_atom": 0.1, "mean_states_per_eV_per_atom_in_ranges_from_the_fermi_level": {"−1.5 to 0 eV": 0.6, "−0.3 to 0 eV": 0.054, "0 to 0.3 eV": 0.7, "0 to 1.5 eV": 0.5}, "shares_at_the_fermi_level_percent": {"Co 3d": 38, "Sc 3d": 21, "Ir 5d": 19, "Al 3p": 9, "the rest": 12}, "states_at_the_fermi_level_per_eV_per_atom_of_its_element": {"Sc 3d": 0.086, "Co 3d": 0.15, "Ir 5d": 0.078, "Al 3p": 0.036}}, "structure": {"cell": {"a": 6.114}, "sites": [["Sc", "4a", 0, 0, 0], ["Co", "4c", 0.25, 0.25, 0.25], ["Ir", "4d", 0.75, 0.75, 0.75], ["Al", "4b", 0.5, 0.5, 0.5]], "relaxed_in": "r²SCAN", "starting_structure": "a calculated one from the Open Quantum Materials Database"}, "ground_state": {"method": "r²SCAN", "program": "our DFT code", "energy_above_hull_meV_per_atom": 51, "magnetic_order": "antiferromagnetic"}, "notes_on_the_results": {"notes": ["Within 1.5 eV of the Fermi level the density of states, per eV and atom and averaged over about 0.1 eV, is highest (1.79) at the lower end of that range. Within 1.5 eV of the Fermi level it is lowest (0.023) at +0.95 eV.", "The remaining notes are on the crystal's structure and ground state.", "In its magnetic order, a distortion strains the crystal by up to 0.2%, which is averaged out in the structure that is given."]}, "run_times": {"this_property": ["Our DFT code, r²SCAN single point with density of states, 2 runs (8 atoms, 10×10×10 k-mesh, 18×18×18 k-mesh for the density of states, spin-polarised): 59 to 60 s each on 16 vCPUs (AMD EPYC)."]}}